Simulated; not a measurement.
{"formula": "NiRh4In5", "space_group": "P4/mmm", "property": "orbital make-up of the electronic states", "method": {"name": "r²SCAN, with Löwdin's projections of the states", "program": "our DFT code", "known_error": "In our tests on 61 crystals, our DFT code and VASP agreed within 0.05 eV on a centre and 1 point on a share nine times in ten, but another choice of orbitals often changes a share by 10 to 60% of itself, and typically moves a centre by 0.1 eV, or by 0.3 for an early metal's d and 0.7 for a metal's p."}, "notes": ["Our DFT code projects the states on free atoms' orbitals, made orthogonal by Löwdin's method, and our own script averages over energy, so counts and shares are approximate.", "A shell's centre is the mean energy of the middle 80% of its filled states, over all its element's atoms, and its marks are the means around their 10% and 90% points. Its count includes its share of the bonds, so a formally empty shell has one too.", "Energies are from the Fermi level, and states are counted down to −12 eV, or −17 for In 5s and In 5p. A shell may have gaps between its marks, so its centre is a mean and needn't be a level. Weight in a distant band can pull a mark far out, and the centre too.", "Densities of states are of both spins, and are converged to about 5%, except beside narrow peaks and in dips. Those at the Fermi level are averaged over about 0.1 eV, so beside a steep edge they take in its tail.", "The rest of the states lies in shells that aren't named, such as most elements' outer s, or in no orbital, as between the atoms. Most metals' empty p shells aren't projected on, so their neighbours' counts and shares take in part of that weight.", "These states are calculated without spin–orbit coupling, which would split In 5p."], "values": {"filled_shells": {"Ni 3d": {"electrons_per_atom": 9.0, "centre_eV": -1.73, "lower_mark_eV": -3.0, "upper_mark_eV": -0.8}, "Rh 4d": {"electrons_per_atom": 8.5, "centre_eV": -2.53, "lower_mark_eV": -4.5, "upper_mark_eV": -1.2}, "In 5s": {"electrons_per_atom": 1.0, "centre_eV": -6.97, "lower_mark_eV": -9.4, "upper_mark_eV": -4.2}, "In 5p": {"electrons_per_atom": 2.1, "centre_eV": -4.22, "lower_mark_eV": -8.0, "upper_mark_eV": -1.4}}, "states_at_the_fermi_level_per_eV_per_atom": 0.38, "mean_states_per_eV_per_atom_in_ranges_from_the_fermi_level": {"−1.5 to 0 eV": 0.7, "−0.3 to 0 eV": 0.47, "0 to 0.3 eV": 0.43, "0 to 1.5 eV": 0.4}, "shares_at_the_fermi_level_percent": {"Rh 4d": 50, "In 5p": 24, "Ni 3d": 16, "In 5s": 3, "the rest": 6}, "states_at_the_fermi_level_per_eV_per_atom_of_its_element": {"Ni 3d": 0.61, "Rh 4d": 0.48, "In 5s": 0.023, "In 5p": 0.19}}, "structure": {"cell": {"a": 3.162, "c": 16.193}, "sites": [["Ni", "1a", 0, 0, 0], ["Rh", "2g", 0, 0, 0.1967], ["Rh", "2g", 0, 0, 0.3991], ["In", "1d", 0.5, 0.5, 0.5], ["In", "2h", 0.5, 0.5, 0.0943], ["In", "2h", 0.5, 0.5, 0.2972]], "relaxed_in": "r²SCAN", "starting_structure": "a calculated one from the Alexandria database"}, "ground_state": {"method": "r²SCAN", "program": "our DFT code", "energy_above_hull_meV_per_atom": 26, "magnetic_order": "none"}, "notes_on_the_results": {"notes": ["Within 1.5 eV of the Fermi level the density of states, per eV and atom and averaged over about 0.1 eV, is highest (2.35) at the lower end of that range. Within 1.5 eV of the Fermi level it is lowest (0.26) at the upper end of that range."]}, "run_times": {"this_property": ["Our DFT code, r²SCAN single point with density of states (10 atoms, 363 k-points, 1,764-point k-mesh for the density of states): 21 s on 16 vCPUs (AMD EPYC)."]}}